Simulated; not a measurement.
{"formula": "Dy3CuGeSe7", "space_group": "P6_3", "property": "point defect", "of": {"defect": "interstitial H"}, "method": {"name": "r²SCAN supercell at one k-point, searched from several starting structures in PBEsol, corrected for its size, and set against HSE06's band edges", "program": "VASP 6.6.1, with our DFT code for the band edges and the permittivity, and pydefect 0.10.1 for the correction", "known_error": "Hydrogen's levels were 0.07 eV from measured ones on average in eight semiconductors; formation energies were 0.5 eV off for Schottky and Frenkel pairs, nearly all in halides, and a like calculation of neutral oxygen vacancies was 0.8 eV off."}, "notes": ["Charges from +1 to −1 were calculated, in a supercell of 48 atoms whose images lie 10.2 Å apart. There, at one mean-value k-point, away from Γ, VASP relaxed eleven defect structures with PBEsol, and then, with r²SCAN, the best at each charge that the defect held. A relaxation stops, often at its first step in the second functional, once it is predicted to gain under 4 meV more in the first or 8 meV in the second, and that gain is counted. One that runs out of steps may have up to 50 meV left. The size correction (after Kumagai and Oba) uses a static permittivity of 16.3 to 16.6 by axis.", "Aligned by the mean electrostatic potential, HSE06's valence-band top lies 0.38 eV below r²SCAN's, and its conduction-band bottom 0.18 eV above r²SCAN's, whose gap is 1.48 eV with the supercell's settings. The 4f electrons of Dy are held in the core, so any band edge, level or trapping that they would bring is left out. Unless it is said below, a deep level stays put while those edges move, so its depth changes by that edge's shift.", "H₂ is taken as no richer than at 1000 K and 1 bar, and all else is at 0 K.", "Only its likeliest places were calculated, so a lower one may have been missed. Only the nearest neighbours are listed, so longer bonds may be left out.", "The remaining notes are on the crystal's structure and ground state.", "Dy is calculated as trivalent, with its 4f electrons held in the core, so their moment and levels are left out. Its PAW file is pslibrary's, regenerated with an added f projector that was set by agreement with VASP.", "r²SCAN puts Cu's and Ag's filled d levels too high, so such a compound's gap is typically 0.6 to 1.1 eV too narrow, and can close."], "structure": {"cell": {"a": 10.234, "c": 6.168}, "sites": [["Dy", "6c", 0.1411, 0.3574, 0], ["Cu", "2a", 0, 0, 0.4271], ["Ge", "2b", "1/3", "2/3", 0.5832], ["Se", "2b", "1/3", "2/3", 0.2031], ["Se", "6c", 0.0931, 0.5719, 0.746], ["Se", "6c", 0.107, 0.262, 0.4485]], "relaxed_in": "r²SCAN", "starting_structure": "a measured one from the Crystallography Open Database"}, "values": {"host_band_gap_eV": 2.04, "stable_charges": [1, -1], "transition_levels": [{"charges": "+1/-1", "above_valence_band_eV": 1.06, "below_conduction_band_eV": 0.98}], "formation_energy_with_fermi_level_at_valence_band_top_eV": {"+1": 0.94, "0": 2.52, "-1": 3.06}, "formation_energy_with_fermi_level_in_mid_gap_eV": 1.96, "growth_for_these_energies": {"favours_the_defect": "most", "chemical_potentials_from_elements_at_0_K_eV": {"H": -0.71}, "in_equilibrium_with": ["H₂ gas at 1000 K and 1 bar"]}}, "ground_state": {"method": "r²SCAN", "program": "our DFT code", "energy_above_hull_meV_per_atom": 7, "magnetic_order_without_4f_moments": "none"}, "notes_on_the_results": {"notes": ["The level (+1/−1) takes more than one electron at once (negative U), and there the charge 0 lies 0.52 eV higher.", "At a charge of +1, it has 2 Se at 1.66 to 1.94 Å. At a charge of −1, it has 2 Dy at 1.99 to 2.03 Å."]}, "run_times": {"this_property": ["Our DFT code, r²SCAN single point (24 atoms, 36 k-points): 47 s on 4 vCPUs (AMD EPYC).", "Our DFT code, HSE06 single point with band energies (24 atoms, 45 k-points, bands at 2 k-points): 5.0 min on 32 vCPUs (AMD EPYC).", "Our DFT code, r²SCAN single point with band energies (24 atoms, 45 k-points, bands at 4 k-points): 56 s on 4 vCPUs (AMD EPYC).", "Our DFT code, r²SCAN DFPT Γ-point phonons, permittivity and Born charges with their ground state (24 atoms, 45 k-points, 288-point k-mesh for the field's response in a reduced basis): 59 min on 16 vCPUs (AMD EPYC).", "pydefect, finite-size charge corrections, 11 runs: 2 to 3 s each on 4 vCPUs (AMD EPYC), summing to 24 s.", "Its runs, timed or not, include those on the perfect crystal, and any on an element, but not those behind its hull of competing phases."]}}